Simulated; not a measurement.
{"formula": "Rb2CaP2O6", "space_group": "R-3m", "property": "effective masses", "method": {"name": "r²SCAN without spin–orbit coupling or phonons, as the bare bands' conductivity masses, averaged over each edge's carriers at 300 K", "program": "The DFT code and BoltzTraP2 26.3.1", "known_error": "In our tests against HSE06 with spin–orbit coupling, r²SCAN's mean masses were 8% off for the electrons of 12 semiconductors and 13% off for the holes of nine, which were mostly too light."}, "notes": ["A carrier's mass is the harmonic mean over directions.", "The distance to the next band is the least at one k-point, among the states within 0.1 eV of the edge.", "Coordinates of k are in the reciprocal axes of the conventional cell.", "The remaining notes are on the crystal's structure and ground state.", "The gap in r²SCAN is typically 20 to 30% too narrow, by our tests."], "values": {"electron_mass_mₑ": 0.56, "electron_masses_by_direction_mₑ": {"in the ab plane": 0.55, "along c": 0.59}, "electron_density_of_states_mass_mₑ": 0.56, "effective_density_of_conduction_states_at_300_K_per_cm3": 1e+19, "conduction_bottom_at": "Γ", "distance_to_the_next_conduction_band_eV": 0.7, "hole_mass_mₑ": 1.4, "hole_masses_by_direction_mₑ": {"in the ab plane": 2.6, "along c": 0.77}, "hole_density_of_states_mass_mₑ": 1.6, "effective_density_of_valence_states_at_300_K_per_cm3": 5.1e+19, "valence_top_at": "zone-boundary point k = (0, 0, 1.5)", "distance_to_the_next_valence_band_eV": 0.6}, "structure": {"cell": {"a": 5.883, "c": 17.136}, "sites": [["Rb", "6c", 0, 0, 0.2281], ["Ca", "3a", 0, 0, 0], ["P", "6c", 0, 0, 0.4362], ["O", "18h", 0.1445, 0.8555, 0.5889]], "relaxed_in": "r²SCAN", "starting_structure": "a calculated one from the Alexandria database"}, "ground_state": {"method": "r²SCAN", "program": "dft", "energy_above_hull_meV_per_atom": 0, "magnetic_order": "none"}, "run_times": {"this_property": ["r²SCAN single point with band energies, 3 runs (11 atoms, 4×4×4 k-mesh): from 8 s (bands at 105 k-points) to 10 s (bands at 112 k-points) on 4 vCPUs (AMD EPYC), summing to 27 s.", "r²SCAN single point with band energies, 2 runs (11 atoms, 4×4×4 k-mesh, bands at 320 k-points): 7 to 8 s each on 16 vCPUs (AMD EPYC).", "BoltzTraP2, band interpolation and Boltzmann transport (11 atoms, 2 bands, 221 irreducible k-points): 5 s on 4 vCPUs (AMD EPYC).", "Together these used 6.1 vCPU-minutes."]}}